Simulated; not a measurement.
{"formula": "Rb2Ce2TiSe6", "space_group": "C2/m", "property": "relaxed structure and formation energy", "method": {"name": "r²SCAN+rVV10", "program": "dft", "known_error": "On compounds with a large volume per atom in our tests, it missed measured formation enthalpies by 0.06 eV per atom and volumes by 1.7% on average. Its competing phases and elements may have used any of our builds. Put on one zero, their energies agreed within 0.13 meV per atom in nine of ten, but about one magnetic run in fifty ended in another state."}, "notes": ["A learned potential took the relaxation's first steps, and DFT finished it. No distortion of lower symmetry was looked for, except any that an order of spins or orbitals brings, so the crystal may be unstable against one.", "The hull is built from a list of measured and predicted phases of these elements, in the same method. Most of those were relaxed by a learned potential and then loosely by DFT, which in a few left the potential's cell as it was.", "In our tests the cohesive energies of 22 transition metals missed by 0.4 eV per atom on average, and a compound carries its elements' errors in proportion.", "A label such as Se1 counts that element's sites, in the structure's order.", "The formation energy is relative to bcc Rb, fcc Ce, ω-Ti (lower in r²SCAN+rVV10 than its usual form) and trigonal Se.", "Our list of phases has no other structure of this formula, so none was compared.", "r²SCAN leaves the 4f electron of trivalent Ce at the Fermi level, which can make an insulator a metal. A partly filled 4f shell has several states in r²SCAN, and a calculation can end in one that is up to 0.1 eV per atom above the lowest.", "r²SCAN+rVV10 can give a metal moments that are too large, or that the real one lacks, and can choose the wrong order.", "The moment on Ce is the spin alone, without the orbital moment, which opposes the spin and is usually larger."], "caution": "Some of these results are doubtful; see the notes after them.", "values": {"formation_energy_eV_per_atom": -1.743, "energy_above_hull_meV_per_atom": 80, "cohesive_energy_eV_per_atom": 4.6, "band_gap_eV": 0.0, "states_at_fermi_level_per_eV_per_atom": 0.73, "unenhanced_sommerfeld_coefficient_mJ_per_K2_per_mol_of_atoms": 1.73, "density_g_per_cm3": 4.55, "volume_Å3_per_atom": 32.29, "magnetic_order": "ferromagnetic", "kind_of_order_is_decided_in_this_method": false, "net_moment_μB_per_formula_unit": 2.0, "dimensions_of_bonding": 3, "is_polar": false, "nearest_neighbours_Å": {"Ti–Se": 2.61, "Ce–Se": 2.95, "Rb–Se": 3.39}, "neighbours": {"Rb": "6 Se (2 at 3.39, 2 at 3.42 and 2 at 3.51 Å)", "Ce": "6 Se (4 at 2.95 and 2 at 2.96 Å) [CeSe₆ octahedron, angles 78 to 96°]", "Ti": "6 Se (2 at 2.61 and 4 at 2.63 Å) [TiSe₆ octahedron]", "Se1": "1 Ti at 2.61 Å, 2 Ce at 2.95 Å and 2 Rb at 3.39 Å", "Se2": "1 Ti at 2.63 Å, 2 Ce at 2.95 and 2.96 Å and 2 Rb at 3.42 and 3.51 Å"}, "lowest_mixture_of_other_formulas": [{"formula": "RbCeSe2", "space_group": "R-3m", "share_of_atoms": 0.727, "formation_energy_eV_per_atom": -2.017, "structure_is_from": "the Materials Project"}, {"formula": "TiSe2", "space_group": "P-3m1", "share_of_atoms": 0.273, "formation_energy_eV_per_atom": -1.304, "structure_is_from": "the Materials Project"}], "energy_above_that_mixture_meV_per_atom": 80}, "structure": {"cell": {"a": 7.227, "b": 12.313, "c": 8.373, "beta": 107.54}, "sites": [["Rb", "4g", 0, 0.1751, 0], ["Ce", "4h", 0, 0.3333, 0.5], ["Ti", "2c", 0, 0, 0.5], ["Se", "4i", 0.2282, 0, 0.3099], ["Se", "8j", 0.218, 0.149, 0.6922]], "relaxed_in": "r²SCAN+rVV10", "before_relaxation": {"source": "a calculated one from the Alexandria database", "space_group": "C2/m", "cell": {"a": 7.199, "b": 12.295, "c": 8.537, "beta": 106.83}, "sites": [["Rb", "4g", 0, 0.1719, 0], ["Ce", "4h", 0, 0.3331, 0.5], ["Ti", "2c", 0, 0, 0.5], ["Se", "4i", 0.2387, 0, 0.3131], ["Se", "8j", 0.2196, 0.1531, 0.6887]]}}, "notes_on_the_results": {"notes": ["The states at the Fermi level are averaged over about 0.1 eV. Its bands overlap so little that this average may be what gives it most of them, so they and the Sommerfeld coefficient are only rough.", "Through its 6 Se, Ce shares edges with 3 Ce and 3 Ti. Through its 6 Se, Ti shares edges with 6 Ce. That count leaves out Rb.", "The magnetic order is undecided, since the lowest states are too close to rank with confidence.", "Any gap is under 0.05 eV, as the valence and conduction bands touch or nearly do."]}, "run_times": {"relaxation_and_ground_state": ["The learned potential PET-MAD, first guess at the structure, which DFT may not use (11 atoms): 11 s on 4 vCPUs (Intel Xeon).", "r²SCAN+rVV10 single point (11 atoms, 24 k-points, spin-polarised): 54 s on 4 vCPUs (Intel Xeon).", "r²SCAN+rVV10 single point, 3 runs (light settings): from 12 s (11 atoms, 180 k-points) to 2.7 min (22 atoms, 90 k-points, spin-polarised) on 16 vCPUs (Intel Xeon), summing to 4.8 min.", "r²SCAN+rVV10 relaxation, with its SCF unconverged (11 atoms, 108 k-points, spin-polarised): 4.0 min on 16 vCPUs (Intel Xeon).", "r²SCAN+rVV10 relaxation (11 atoms, 108 k-points, spin-polarised, 6 steps): 18 min on 16 vCPUs (Intel Xeon).", "r²SCAN+rVV10 single point, 13 runs (spin-polarised): from 70 s (11 atoms, 160 k-points, light settings) to 7.5 min (22 atoms, 147 k-points) on 16 vCPUs (Intel Xeon), summing to 40 min.", "r²SCAN+rVV10 single point with band energies, 3 runs (11 atoms, 294 k-points, spin-polarised): from 2.7 min (bands at 20 k-points) to 7.4 min (bands at 197 k-points) on 16 vCPUs (Intel Xeon), summing to 13 min.", "Together these used 21 vCPU-hours."]}}